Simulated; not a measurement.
{"formula": "IrTe2Br", "space_group": "R3m", "property": "relaxed structure and formation energy", "method": {"name": "r²SCAN+rVV10", "program": "our DFT code", "known_error": "On layered crystals in our tests, it missed measured formation enthalpies by 0.08 eV per atom and volumes by 1.9% on average. Its competing phases and elements may have used any of our builds. Put on one zero, their energies agreed within 0.13 meV per atom in nine of ten, but about one magnetic run in fifty ended in another state."}, "notes": ["A learned potential took the relaxation's first steps, and DFT finished it. No distortion of lower symmetry was looked for, except any that an order of spins or orbitals brings, so the crystal may be unstable against one.", "The values with spin–orbit coupling rest on a further run, with no atom moved. All the others leave it out. In our tests on six compounds, our DFT code and VASP differed by 0.01 eV per atom on average in the coupling's effect on the formation energy.", "The hull is built from a list of measured and predicted phases of these elements, in the same method. Most of those were relaxed by a learned potential and then loosely by DFT, which in a few left the potential's cell as it was.", "In our tests the cohesive energies of 22 transition metals missed by 0.4 eV per atom on average, and a compound carries its elements' errors in proportion.", "A label such as Te1 counts that element's sites, in the structure's order.", "The formation energy is relative to fcc Ir, trigonal Te and solid Br₂.", "Our list of phases has no other structure of this formula, so none was compared.", "With spin–orbit coupling a gap in r²SCAN+rVV10 is usually too narrow, so it needn't be nearer the real one than the gap without."], "caution": "Some of these results are doubtful; see the notes after them.", "values": {"formation_energy_eV_per_atom": -0.278, "energy_above_hull_meV_per_atom": 81, "cohesive_energy_eV_per_atom": 3.8, "band_gap_eV": 0.49, "gap_is_direct": false, "least_direct_gap_eV": 1.37, "density_g_per_cm3": 7.27, "volume_Å3_per_atom": 30.1, "magnetic_order": "none", "formation_energy_with_spin_orbit_eV_per_atom": -0.262, "band_gap_with_spin_orbit_eV": 0.12, "least_direct_gap_with_spin_orbit_eV": 1.1, "dimensions_of_bonding": 2, "is_polar": true, "nearest_neighbours_Å": {"Te–Br": 2.56, "Ir–Te": 2.58}, "neighbours": {"Ir": "6 Te (3 at 2.58 and 3 at 2.73 Å) [IrTe₆ octahedron, angles 81 to 103°]", "Te1": "1 Br at 2.56 Å and 3 Ir at 2.58 Å", "Te2": "3 Ir at 2.73 Å", "Br": "1 Te at 2.56 Å"}, "lowest_mixture_of_other_formulas": [{"formula": "IrTe2", "space_group": "C2/m", "share_of_atoms": 0.682, "formation_energy_eV_per_atom": -0.341, "structure_is_from": "the Materials Project"}, {"formula": "TeBr4", "space_group": "I4_1/amd", "share_of_atoms": 0.227, "formation_energy_eV_per_atom": -0.402, "structure_is_by_analogy": true}, {"formula": "IrBr3", "space_group": "Fddd", "share_of_atoms": 0.091, "formation_energy_eV_per_atom": -0.388, "structure_is_by_analogy": true}], "energy_above_that_mixture_meV_per_atom": 81}, "structure": {"cell": {"a": 4.047, "c": 25.464}, "sites": [["Ir", "3a", 0, 0, 0], ["Te", "3a", 0, 0, 0.3767], ["Te", "3a", 0, 0, 0.611], ["Br", "3a", 0, 0, 0.4771]], "relaxed_in": "r²SCAN+rVV10", "before_relaxation": {"source": "a calculated one from the Alexandria database", "space_group": "R3m", "cell": {"a": 4.117, "c": 25.572}, "sites": [["Ir", "3a", 0, 0, 0], ["Te", "3a", 0, 0, 0.3761], ["Te", "3a", 0, 0, 0.6121], ["Br", "3a", 0, 0, 0.4775]]}}, "notes_on_the_results": {"notes": ["With a gap as narrow as this crystal's, r²SCAN+rVV10 can put the wrong valley lowest, as it does in Ge.", "The strongest bonds, judged by their lengths, form layers, and the shortest contact between those is Te–Br at 3.41 Å.", "No moments survive from a start with parallel spins.", "The band gap is indirect, from Γ to the zone-boundary point k = (0.5, 0, 0.5). The least direct gap lies at a point near k = (0.26, 0, 1.03). Here k is in the reciprocal axes of the conventional cell.", "In r²SCAN+rVV10, a gap as narrow as this crystal's is often half the real one, or less."]}, "run_times": {"relaxation_and_ground_state": ["The learned potential PET-MAD, first guess at the structure, which DFT may not use (4 atoms): 13 s on 4 vCPUs (AMD EPYC).", "Our DFT code, r²SCAN+rVV10 single point, 3 runs (4 atoms): from 10 s (100 k-points) to 17 s (100 k-points, spin-polarised) on 4 vCPUs (Intel Xeon), summing to 38 s.", "Our DFT code, r²SCAN+rVV10 relaxation, 2 runs (4 atoms): 24 s (392 k-points, 4 steps) and 39 s (196 k-points, 9 steps) on 4 vCPUs (Intel Xeon).", "Our DFT code, r²SCAN+rVV10 single point with band energies, 4 runs (4 atoms, 242 k-points): from 12 s (bands at 19 k-points) to 26 s (bands at 150 k-points) on 4 vCPUs (Intel Xeon), summing to 64 s.", "Our DFT code, r²SCAN+rVV10+SOC single point with band energies (4 atoms, 100 k-points, bands at 11 k-points): 22 s on 4 vCPUs (Intel Xeon).", "Our DFT code, r²SCAN+rVV10+SOC single point with band energies (4 atoms, 100 k-points, with a search for the band edges over many further k-points): 8 s on 16 vCPUs (Intel Xeon).", "Together these used 15 vCPU-minutes."]}}